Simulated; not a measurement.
{"subject": "InP with Be on 6.25% of the In sites (1.2×10²¹ cm⁻³)", "series": ["Dopants on 6.25% of the In sites of InP (1.2×10²¹ cm⁻³)", "Be on In in InP"], "host": {"name": "InP", "space_group": "F-43m", "conventional_vectors_ang": {"a": [5.886, 0.0, 0.0], "b": [0.0, 5.886, 0.0], "c": [0.0, 0.0, 5.886]}, "about": "Its lattice was relaxed beforehand in our DFT code, with r²SCAN+rVV10.", "conduction_edge_at": "Γ", "valence_edge_at": "Γ"}, "cell": {"about": "One neutral dopant in a periodic cell with the undoped lattice, so the dopants form an ordered array, all of them substitutional, with no pairs, clusters or compensating defects. It doesn't show whether so much can be dissolved, or how much of it would be active in a real sample. In particular, one neutral dopant can't form a negative DX centre by taking another's electron.", "formula": "In15P16Be", "nearest_dopants_apart_ang": 10.2, "vectors_ang": [[-5.886, 5.886, 5.886], [5.886, -5.886, 5.886], [5.886, 5.886, -5.886]]}, "structure": {"method": "r²SCAN in VASP 6.6.1 (our patched build), on a k-mesh of 3×3×3, through Γ, with our own optimiser. PBEsol first relaxed 6 starts with no symmetry in a cell of 64 atoms: the dopant on its site, with its neighbours moved out or in, with a bond broken in either of two ways, and shaken. r²SCAN then relaxed the lowest few there, each with the symmetry that it nearly had, and the best once more with no symmetry and a bond stretched. The lowest, and up to three others that might be lower at this concentration, were then relaxed in this cell. A form with less symmetry is taken only if it's lower by about 0.03 eV. In r²SCAN, a dopant whose valence differs from the replaced atom's began with a moment, and unless one is given lost it, or was lower without it. A hybrid's own relaxation, which wasn't run, might trap a carrier that this leaves free.", "site": "In site, beside 4 P", "point_group": "-43m", "keeps_the_site's_symmetry": true, "dopant's_move_ang": 0.0, "bonds_ang": ["P 2.267", "P 2.267", "P 2.267", "P 2.267"], "the_replaced_atom's_bonds_ang": ["P 2.549", "P 2.549", "P 2.549", "P 2.549"], "atoms_near_the_dopant_ang": ["Be 0.000 0.000 0.000", "P 1.309 -1.309 -1.309", "P -1.309 1.309 -1.309", "P -1.309 -1.309 1.309", "P 1.309 1.309 1.309", "In -0.022 -2.881 2.881", "In -0.022 2.881 -2.881", "In -2.881 -0.022 2.881", "In 2.881 2.881 0.022", "In 2.881 0.022 2.881", "In -2.881 2.881 -0.022", "In 0.022 2.881 2.881", "In 0.022 -2.881 -2.881", "In 2.881 -0.022 -2.881", "In 2.881 -2.881 -0.022", "In -2.881 0.022 -2.881", "In -2.881 -2.881 0.022"]}, "lattice_strain": {"method": "r²SCAN in VASP 6.6.1 (our patched build): the doped cell's stress, less the undoped cell's and corrected for the plane waves' cutoff and the forces left on its atoms, over the host's stiffness. This is the strain that would free the cell, to first order, averaged over the dopant's orientations. It includes the free carriers' own effect. The bands below are at the undoped lattice, and the gap's further change is the undoped host's under this strain, in r²SCAN.", "known_error": "Against measured lattices, for 17 dopants in Si, Ge, diamond, GaAs, GaSb and two oxides, the median error in the strain over the dopants' density was 0.25 Å³, or 9%, with every sign right, which passed our check. In those oxides, Nb's in SrTiO₃ was 1% too large, and Sn's in In₂O₃ 37% too small. It has no layered host.", "mean_linear_strain_percent": -0.993, "linear_strain_over_the_dopants'_density_ang3": -8.1, "gap's_further_change_eV": 0.174}, "bands": {"method": "Each method is a self-consistent run in VASP 6.6.1 (our patched build) on the structure above, with a Gaussian smearing of 0.08 eV and no spin–orbit coupling. Our own script unfolds its orbitals by projecting them on the host's Bloch states. A doped cell's band edge is where most of the weight of the host's edge state has gone, so the dopant's own states may lie in the gap beyond it. Where the dopant splits degenerate states, an edge or valley is the mean of those that fold onto one k-point of the cell. Changes are from the same cell with no dopant, and an edge's own shift is against the mean potential at the cores of the host's atoms beyond the dopant's neighbours. A share on an atom is that of the weight within all the atoms' spheres. Carriers count as free where over half of their orbital (or 35%, if that gives a whole number of them) lies on the host's few states nearest the edge, or nearly all on its nearest dozen, and the edge itself holds some. Two filled orbitals that share one such state evenly count as one. The plane waves reach 330 eV, with the PAW files Be_GW, In_d_GW and P_GW. The undoped host's Fermi surface for that many carriers comes from fine k-meshes of its primitive cell, in the same method, at 0 K, and gives the rigid bands' values. The unfolded band's shift and slope at 4 pairs of k-points then give the values with the dopant, and those with the same carriers in a uniform background in its place. Those points lie away from the array's Bragg planes, on HSE06's surface for the nearest of 0.5, 1, 2 or 3 carriers in the cell. An ordered array also slows an orbital just by mixing in the host's states that it folds nearby, as a random alloy wouldn't. So the slope is divided by that which the same mixture of up to 14 of the nearest would have in the rigid bands. The Fermi level and the edges keep the array's repulsion between those states, except among nearly level ones, whose mean is taken. The optical mass is ne²/ε₀ωp², with ωp unscreened, so a measured plasma edge lies lower by about √ε∞. It has no enhancement by phonons. None of these functionals has the carriers' dynamical screening, which narrows a real doped crystal's gap, and only the hybrid has part of their exchange. The absorption edge is the lowest vertical transition that the carriers don't block, whether or not it's allowed, with no excitons or band tails. The band that holds no carriers is taken to shift as its edge does. The array folds host states near the valence edge onto each other, and the dopant's self-consistent potential mixes them. The scattering potential is the root-mean-square matrix element between those that first become nearly level, about 0.25 eV from the edge and 0.76 Å⁻¹ apart, times the cell's volume. Where a second band is nearly level at the same wavevector, the mean includes the element with it too, which may be zero by symmetry. In the Born approximation the rate of scattering between them goes as its square. It isn't a mobility, and says nothing of scattering between other states. It's left out where the dopant mixes them strongly with further levels.", "known_error": "The masses missed our check against measured plasma energies: for 10 pairs of host and dopant, HSE06's median error was 32%, and the meta-GGAs' 19 to 34%. In HSE06, Mo in In₂O₃ got no mass, and counts as a miss. P in Ge was within 1%, Sn in In₂O₃ about 10% too light, C in GaAs 45% too heavy, and Nb in SrTiO₃ 65% too light. Two labs' masses for Al in ZnO themselves differ by a factor of 1.8. The rise of the absorption edge, or of the Fermi level over the valence edge, missed our check: for 10 donors in oxides and GaN, HSE06's was always above the measured one, by a median of 0.24 eV, or 82%, and the meta-GGAs' by 0.23 to 0.29 eV. It had the right order in 39 of the 41 pairs of one lab's samples that differ by over 0.05 eV. The gap's narrowing by carriers missed our check: for Si in β-Ga₂O₃ and Zn in GaAs, HSE06 gave only about 12% of that inferred from measurements, and the meta-GGAs about 5%. In our tests on F in ZnO and Al in Si, a cutoff of 620 eV with finer grids moved the meta-GGAs' change of gap, Fermi level and mass by at most 1%. For Al in 54 atoms of Si, a finer k-mesh moved HSE06's by 3%, 1% and under 1%. The array's shape matters. For 147 dopants in two shapes of cell, scaled to one concentration, r²SCAN's change of gap differed by a median of 0.012 eV (28% of it), and for one in ten by over 0.04 eV, or more than its own size. Between two shapes of cell, for 120 donors and acceptors in r²SCAN, the dopant's effect on the Fermi level differed by a median of 0.006 eV (2% of its depth), and for one in ten by over 0.04 eV (9%). Its effect on the mass differed by under 4% of the mass for nine in ten. ", "HSE06, a screened hybrid": {"k_mesh": "2×2×2, shifted off Γ", "spin": "It was run without spin.", "outcome": "Each dopant gives 1 free hole to the host's valence band, or 1.2×10²¹ cm⁻³.", "undoped_gap_eV": 1.389, "gap_change_eV": -0.014, "conduction_edge": {"shift_eV": 0.087, "weight_kept_percent": 99, "on_the_dopant_percent": 1.5}, "valence_edge": {"shift_eV": 0.101, "weight_kept_percent": 96, "on_the_dopant_percent": 0.8}, "free_holes": {"with_the_dopant": {"fermi_level_below_the_valence_edge_eV": 0.279, "fermi_level_below_the_conduction_edge_eV": 1.655, "absorption_edge's_rise_eV": 0.487, "optical_mass_in_electron_masses": 0.53, "unscreened_plasma_energy_eV": 1.79}, "undoped_in_a_uniform_background": {"gap_change_eV": -0.009, "fermi_level_below_the_valence_edge_eV": 0.289, "absorption_edge's_rise_eV": 0.501, "optical_mass_in_electron_masses": 0.517, "unscreened_plasma_energy_eV": 1.81}, "undoped_with_rigid_bands": {"fermi_level_below_the_valence_edge_eV": 0.284, "absorption_edge's_rise_eV": 0.506, "optical_mass_in_electron_masses": 0.516, "unscreened_plasma_energy_eV": 1.81, "states_at_the_fermi_level_per_eV_cm3": 6.8e+21}}, "band_at_the_fermi_surface": {"slope_over_the_undoped_band's": 0.97, "at_each_pair_of_k_points": [0.98, 0.98, 0.97, 0.97], "with_only_the_seven_nearest_put_down_to_the_array": 0.97, "with_the_array's_own_slowing": 0.97, "weight_kept_percent": 96, "on_the_dopant_percent": 0.9, "mostly_in_its_shell": "p", "on_the_replaced_atom_when_undoped_percent": 1.6}, "scattering_potential_for_holes_eV_ang3": 6.0}, "r²SCAN, a meta-GGA": {"k_mesh": "6×6×6, shifted off Γ", "spin": "It was run without spin.", "outcome": "Each dopant gives 1 free hole to the host's valence band, or 1.2×10²¹ cm⁻³.", "gap_change_eV": 0.025, "conduction_edge": {"shift_eV": 0.089, "weight_kept_percent": 99, "on_the_dopant_percent": 1.4}, "valence_edge": {"shift_eV": 0.064, "weight_kept_percent": 96, "on_the_dopant_percent": 0.7}, "free_holes": {"with_the_dopant": {"fermi_level_below_the_valence_edge_eV": 0.261, "fermi_level_below_the_conduction_edge_eV": 1.363, "absorption_edge's_rise_eV": 0.503, "optical_mass_in_electron_masses": 0.555, "unscreened_plasma_energy_eV": 1.75}, "undoped_in_a_uniform_background": {"gap_change_eV": 0.024, "fermi_level_below_the_valence_edge_eV": 0.271, "absorption_edge's_rise_eV": 0.511, "optical_mass_in_electron_masses": 0.54, "unscreened_plasma_energy_eV": 1.77}, "undoped_with_rigid_bands": {"fermi_level_below_the_valence_edge_eV": 0.273, "absorption_edge's_rise_eV": 0.49, "optical_mass_in_electron_masses": 0.534, "unscreened_plasma_energy_eV": 1.78, "states_at_the_fermi_level_per_eV_cm3": 7.1e+21}, "rigid_bands'_change_with_spin_orbit_coupling": {"fermi_level's_depth_eV": 0.029, "optical_mass_percent": 4}}, "band_at_the_fermi_surface": {"slope_over_the_undoped_band's": 0.96, "at_each_pair_of_k_points": [0.96, 0.96, 0.96, 0.96], "with_only_the_seven_nearest_put_down_to_the_array": 0.96, "with_the_array's_own_slowing": 0.96, "weight_kept_percent": 96, "on_the_dopant_percent": 0.9, "mostly_in_its_shell": "p", "on_the_replaced_atom_when_undoped_percent": 1.7}, "scattering_potential_for_holes_eV_ang3": 4.0}, "TASK, a meta-GGA made for band gaps": {"k_mesh": "6×6×6, shifted off Γ", "spin": "It was run without spin.", "outcome": "Each dopant gives 1 free hole to the host's valence band, or 1.2×10²¹ cm⁻³.", "gap_change_eV": 0.004, "conduction_edge": {"shift_eV": 0.076, "weight_kept_percent": 99, "on_the_dopant_percent": 1.3}, "valence_edge": {"shift_eV": 0.072, "weight_kept_percent": 96, "on_the_dopant_percent": 0.7}, "free_holes": {"with_the_dopant": {"fermi_level_below_the_valence_edge_eV": 0.274, "fermi_level_below_the_conduction_edge_eV": 2.093, "absorption_edge's_rise_eV": 0.48, "optical_mass_in_electron_masses": 0.533, "unscreened_plasma_energy_eV": 1.78}, "undoped_in_a_uniform_background": {"gap_change_eV": 0.029, "fermi_level_below_the_valence_edge_eV": 0.283, "absorption_edge's_rise_eV": 0.514, "optical_mass_in_electron_masses": 0.52, "unscreened_plasma_energy_eV": 1.8}, "undoped_with_rigid_bands": {"fermi_level_below_the_valence_edge_eV": 0.286, "absorption_edge's_rise_eV": 0.488, "optical_mass_in_electron_masses": 0.514, "unscreened_plasma_energy_eV": 1.81, "states_at_the_fermi_level_per_eV_cm3": 6.8e+21}}, "band_at_the_fermi_surface": {"slope_over_the_undoped_band's": 0.96, "at_each_pair_of_k_points": [0.97, 0.96, 0.96, 0.96], "with_only_the_seven_nearest_put_down_to_the_array": 0.96, "with_the_array's_own_slowing": 0.96, "weight_kept_percent": 96, "on_the_dopant_percent": 0.8, "mostly_in_its_shell": "p", "on_the_replaced_atom_when_undoped_percent": 1.6}}, "LAK, a meta-GGA made for gaps and bonding": {"k_mesh": "6×6×6, shifted off Γ", "spin": "It was run without spin.", "outcome": "Each dopant gives 1 free hole to the host's valence band, or 1.2×10²¹ cm⁻³.", "gap_change_eV": -0.005, "conduction_edge": {"shift_eV": 0.071, "weight_kept_percent": 99, "on_the_dopant_percent": 1.4}, "valence_edge": {"shift_eV": 0.076, "weight_kept_percent": 96, "on_the_dopant_percent": 0.8}, "free_holes": {"with_the_dopant": {"fermi_level_below_the_valence_edge_eV": 0.249, "fermi_level_below_the_conduction_edge_eV": 1.843, "absorption_edge's_rise_eV": 0.439, "optical_mass_in_electron_masses": 0.588, "unscreened_plasma_energy_eV": 1.69}, "undoped_in_a_uniform_background": {"gap_change_eV": 0.018, "fermi_level_below_the_valence_edge_eV": 0.256, "absorption_edge's_rise_eV": 0.47, "optical_mass_in_electron_masses": 0.575, "unscreened_plasma_energy_eV": 1.71}, "undoped_with_rigid_bands": {"fermi_level_below_the_valence_edge_eV": 0.258, "absorption_edge's_rise_eV": 0.454, "optical_mass_in_electron_masses": 0.569, "unscreened_plasma_energy_eV": 1.72, "states_at_the_fermi_level_per_eV_cm3": 7.5e+21}}, "band_at_the_fermi_surface": {"slope_over_the_undoped_band's": 0.97, "at_each_pair_of_k_points": [0.97, 0.97, 0.97, 0.97], "with_only_the_seven_nearest_put_down_to_the_array": 0.97, "with_the_array's_own_slowing": 0.96, "weight_kept_percent": 96, "on_the_dopant_percent": 0.9, "mostly_in_its_shell": "p", "on_the_replaced_atom_when_undoped_percent": 1.7}}, "agreement": "The methods agree on the number of free carriers. At the undoped lattice the gap narrows in HSE06, and widens in r²SCAN, and changes by no more than 0.01 eV in TASK and LAK. Against the rigid bands', the optical mass changes by no more than 8% in HSE06, r²SCAN, TASK and LAK."}, "run_times": ["PBEsol relaxation of a doped cell in VASP, 6 runs (64 atoms): 231 to 359 s each on 8 vCPUs (AMD EPYC, Intel Xeon).", "r²SCAN relaxation of a doped cell in VASP, 3 runs (64 atoms): 895 to 3,832 s each on 32 vCPUs (AMD EPYC, Intel Xeon).", "r²SCAN relaxation of a doped cell in VASP (32 atoms): 584 s on 8 vCPUs (AMD EPYC).", "r²SCAN bands of the doped cell in VASP (32 atoms): 718 s on 16 vCPUs (AMD EPYC).", "r²SCAN stress of the doped cell in VASP (32 atoms): 1,170 s on 16 vCPUs (Intel Xeon).", "r²SCAN stress of the undoped cell in VASP (32 atoms): 750 s on 16 vCPUs (AMD EPYC).", "r²SCAN bands of the undoped cell in VASP (32 atoms): 555 s on 16 vCPUs (AMD EPYC).", "r²SCAN bands of the undoped cell with carriers in a uniform background in VASP (32 atoms): 738 s on 16 vCPUs (AMD EPYC).", "TASK bands of the doped cell in VASP (32 atoms): 703 s on 16 vCPUs (Intel Xeon).", "TASK bands of the undoped cell in VASP (32 atoms): 650 s on 16 vCPUs (AMD EPYC).", "TASK bands of the undoped cell with carriers in a uniform background in VASP (32 atoms): 577 s on 16 vCPUs (AMD EPYC).", "LAK bands of the doped cell in VASP (32 atoms): 806 s on 16 vCPUs (Intel Xeon).", "LAK bands of the undoped cell in VASP (32 atoms): 702 s on 16 vCPUs (AMD EPYC).", "LAK bands of the undoped cell with carriers in a uniform background in VASP (32 atoms): 712 s on 16 vCPUs (AMD EPYC).", "HSE06 bands of the doped cell in VASP (32 atoms): 1,468 s on 32 vCPUs (AMD EPYC).", "HSE06 bands of the undoped cell in VASP (32 atoms): 1,728 s on 32 vCPUs (AMD EPYC).", "HSE06 bands of the undoped cell with carriers in a uniform background in VASP (32 atoms): 1,681 s on 32 vCPUs (AMD EPYC)."]}